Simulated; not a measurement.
{"material": "amorphous Ge₂₃Sb₂₂In₆Se₄₉", "nominal_atomic_percent": {"Ge": 23.0, "In": 6.0, "Sb": 22.0, "Se": 49.0}, "how_its_cells_were_made": "A learned potential (a NEP) cooled 6 melts of about 100 atoms (starting temperature 1200 K) at 0.7 K/ps, under 0.3 GPa, and another, PET-MAD, annealed them. VASP, in r²SCAN+rVV10 without spin, then relaxed each glass's atoms and volume at 0 K. The melts were cooled under a load, which was chosen to bring six trial glasses near their measured densities. So fast a quench leaves more disorder than a real glass has, and the composition may really crystallise or unmix.", "cell": "Number 4 of 6. One cell's values scatter about the glass's.", "atoms_in_the_cell": {"Ge": 23, "In": 6, "Sb": 22, "Se": 49}, "structure": {"method": "A learned potential's quench, last relaxed in r²SCAN+rVV10 by our DFT code.", "cubic_cell_side_angstrom": 14.187, "positions_angstrom": {"Ge": [[3.96, 8.84, 12.15], [6.34, 8.93, 4.72], [4.02, 8.37, 5.73], [2.5, 10.38, 6.2], [13.31, 4.97, 2.99], [11.03, 7.41, 4.89], [9.76, 8.18, 7.09], [5.29, 8.0, 1.26], [11.42, 0.87, 5.19], [5.67, 1.28, 11.77], [9.58, 3.72, 2.93], [3.87, 13.74, 4.91], [9.36, 5.25, 10.16], [11.31, 13.19, 9.13], [10.77, 1.55, 2.95], [4.35, 11.59, 1.6], [13.75, 1.61, 7.99], [12.41, 1.38, 1.1], [0.09, 3.71, 4.94], [2.44, 2.84, 9.51], [6.32, 3.18, 10.2], [3.12, 3.6, 11.83], [11.24, 5.82, 13.82]], "In": [[11.8, 11.09, 5.5], [12.16, 7.84, 10.98], [0.62, 7.99, 4.14], [9.4, 2.32, 8.22], [1.51, 6.59, 11.51], [9.64, 13.83, 0.13]], "Sb": [[4.88, 1.65, 2.22], [6.19, 12.16, 12.92], [3.69, 3.06, 7.08], [7.49, 7.51, 2.7], [5.14, 5.15, 12.63], [0.73, 11.6, 7.95], [5.61, 5.09, 7.8], [13.86, 1.17, 11.89], [0.47, 0.06, 0.34], [7.06, 12.59, 9.03], [3.5, 6.08, 0.67], [8.16, 3.68, 0.6], [13.02, 12.7, 11.32], [8.8, 9.08, 11.47], [13.35, 11.72, 14.06], [9.11, 10.05, 2.27], [1.64, 5.11, 6.75], [6.53, 5.44, 4.96], [7.71, 11.27, 4.53], [0.76, 10.35, 10.57], [9.1, 13.74, 10.66], [1.01, 1.57, 3.59]], "Se": [[4.15, 6.77, 10.85], [6.68, 11.87, 1.59], [2.92, 6.67, 4.44], [6.82, 1.71, 8.3], [1.61, 0.64, 10.08], [10.93, 1.76, 13.43], [8.76, 0.4, 2.5], [8.59, 3.22, 11.14], [0.3, 3.89, 8.92], [8.35, 3.62, 4.98], [9.54, 0.35, 6.45], [6.83, 0.43, 13.7], [3.77, 9.47, 2.46], [7.83, 7.02, 10.13], [1.07, 4.42, 12.74], [1.91, 0.48, 5.88], [3.58, 12.04, 13.63], [13.14, 6.88, 5.85], [3.03, 13.24, 2.72], [13.04, 9.96, 7.48], [8.69, 6.1, 14.07], [13.7, 3.42, 1.23], [11.5, 5.28, 11.2], [3.61, 1.63, 13.04], [6.0, 8.98, 13.35], [2.17, 8.18, 13.62], [9.76, 4.87, 7.87], [6.86, 10.16, 9.98], [11.71, 1.52, 9.49], [3.39, 10.33, 10.41], [12.29, 2.98, 6.15], [0.21, 7.6, 9.58], [10.72, 9.64, 9.81], [2.95, 3.19, 3.07], [5.06, 13.41, 10.58], [4.23, 7.35, 7.85], [11.79, 8.23, 13.49], [11.51, 9.36, 3.42], [7.44, 7.6, 6.46], [4.47, 11.85, 6.18], [11.42, 12.33, 1.45], [9.36, 10.69, 6.55], [5.76, 0.94, 4.64], [1.04, 10.54, 4.28], [5.92, 4.17, 1.94], [13.02, 13.33, 5.11], [9.32, 11.95, 12.51], [10.96, 5.76, 2.87], [0.06, 6.83, 1.9]]}}, "density": {"method": "The volume that VASP's r²SCAN+rVV10 gave after the learned potential's quench.", "known_error": "It was about 4% under the measured density in 32 chalcogenide glasses and films.", "g_per_cm3": 5.18}, "thermal_conductivity": {"method": "Calculated by the harmonic theory of Allen and Feldman, in r²SCAN+rVV10 without spin, by our plane-wave PAW DFT code. That relaxed the cell's atoms again at its volume, to 0.003 eV/Å, and found its force constants by perturbation theory, at 300 eV and Γ. They were interpolated to 4×4×4 wavevectors, with the long-ranged forces of the Born charges. A mode's diffusivity sums its couplings to the others by the heat flux, and we gave that sum's delta function a Gaussian's standard deviation of 0.38 meV, which is four spacings of the lower half of the modes. The modes have Bose–Einstein statistics, and the structure is frozen at every temperature. Anharmonicity, the long free paths of sound waves, any electrons' heat and a film's interfaces are left out.", "known_error": "It usually reads low, and it failed its check on changes. For about 35 chalcogenide glasses and films at room temperature, it gave a median of about 0.75 of the measured value, and 0.6 to 1.15 for eight in ten. Most bulk selenides read about 0.7, as did Ge₂Sb₂Te₅, the best-measured film, while one laboratory's films and two Te-rich glasses mostly read high. It followed the changes among bulk Ge–Ga–Se glasses, but among like tellurides it did worse than assuming none. Other temperatures are unchecked, and many such glasses soften or crystallise below 600 K.", "at_300_k_w_per_m_k": 0.168, "along_x_y_and_z_at_300_k_w_per_m_k": [0.169, 0.176, 0.161], "by_temperature_w_per_m_k": {"100 K": 0.153, "150 K": 0.162, "200 K": 0.166, "250 K": 0.167, "300 K": 0.168, "400 K": 0.169, "500 K": 0.17, "600 K": 0.17}}, "dielectric_response": {"method": "Perturbation theory in r²SCAN+rVV10 by our DFT code, on one shifted k-point, with the ions' part from the harmonic modes at Γ. One soft mode can dominate that part in a cell.", "known_error": "These weren't checked against measurements, and defect levels in a quenched cell's gap can inflate them. In 99 chalcogenide cells the electronic constant was a median 6% above that of a method in VASP, and the static one 9%. In this cell, the program warned that the k-points may be too few for this response.", "electronic_dielectric_constant": 12.1, "static_dielectric_constant": 22.3, "mean_born_charges_e": {"Ge": 1.93, "In": 2.95, "Sb": 1.74, "Se": -2.05}}, "run_times": ["r²SCAN+rVV10 relaxation, perturbation theory with a field and Allen–Feldman sums in our DFT code (100 atoms): 924 s on 16 vCPUs (AMD EPYC)."]}